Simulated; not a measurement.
{"formula": "C12H28Cl2CuN4O10", "space_group": "P-1", "property": "magnetic ground state among collinear orders", "method": {"name": "r²SCAN+rVV10", "program": "dft", "known_error": "On insulators without a U in our tests, it told rightly whether a magnet has a net moment or is an antiferromagnet in 124 of 135, missed measured ordered moments by 0.4 μB on average, and gave an order to 9 of 22 that really have none. Its competing phases and elements may have used any of our builds. Put on one zero, their energies agreed within 0.13 meV per atom in nine of ten, but about one magnetic run in fifty ended in another state."}, "notes": ["The moments are spins alone, and a site's is that within a sphere whose radius is about 0.4 of its atom's shortest bond.", "A label such as N1 counts that element's sites, in the structure's order.", "Without a U, the gap in r²SCAN+rVV10 of a compound with moments on an open d shell can be several times too narrow."], "caution": "Some of these results are doubtful; see the notes after them.", "structure": {"cell": {"a": 6.894, "b": 8, "c": 9.438, "alpha": 105.42, "beta": 107.68, "gamma": 99.82}, "sites": [["N", "2i", 0.0562, 0.957, 0.2095], ["N", "2i", 0.2436, 0.2257, 0.1012], ["H", "2i", 0.018, 0.3026, 0.4924], ["H", "2i", 0.0613, 0.4898, 0.1765], ["H", "2i", 0.0783, 0.126, 0.7964], ["H", "2i", 0.1659, 0.885, 0.2188], ["H", "2i", 0.1539, 0.535, 0.3827], ["H", "2i", 0.1641, 0.8103, 0.867], ["H", "2i", 0.1763, 0.0532, 0.4577], ["H", "2i", 0.1827, 0.8966, 0.6378], ["H", "2i", 0.2349, 0.3039, 0.0312], ["H", "2i", 0.2773, 0.5508, 0.7921], ["H", "2i", 0.3764, 0.1833, 0.1043], ["H", "2i", 0.3924, 0.3411, 0.4984], ["H", "2i", 0.4249, 0.4556, 0.2954], ["H", "2i", 0.4532, 0.1783, 0.3658], ["Cu", "1a", 0, 0, 0], ["C", "2i", 0.0406, 0.7998, 0.6253], ["C", "2i", 0.096, 0.7077, 0.7475], ["C", "2i", 0.1001, 0.4277, 0.268], ["C", "2i", 0.1334, 0.1094, 0.3623], ["C", "2i", 0.2836, 0.3464, 0.2632], ["C", "2i", 0.33, 0.2443, 0.3786], ["O", "2i", 0.254, 0.6224, 0.7234], ["O", "2i", 0.3238, 0.5966, 0.0481], ["O", "2i", 0.3159, 0.286, 0.7799], ["O", "2i", 0.4181, 0.8078, 0.3039], ["O", "2i", 0.503, 0.9011, 0.1068], ["Cl", "2i", 0.4813, 0.755, 0.1693]], "relaxed_in": "r²SCAN+rVV10", "starting_structure": "a measured one from the Crystallography Open Database"}, "values": {"magnetic_order": "ferromagnetic", "kind_of_order_is_decided_in_this_method": false, "net_moment_μB_per_formula_unit": 1.0, "magnetisation_T": 0.025, "site_moments_μB": {"N1": 0.04, "N2": 0.04, "Cu": 0.59}}, "ground_state": {"method": "r²SCAN+rVV10", "program": "dft", "energy_above_hull_meV_per_atom": 443}, "notes_on_the_results": {"notes": ["The lowest orders that were compared lie within 1 meV per magnetic atom of each other, so in this method the crystal would order only below about 10 K, if at all, unless other pairs of spins couple more strongly.", "The magnetic order is undecided, since the lowest states are too close to rank with confidence. One of them has opposed spins and no net moment, and the values are for another.", "This is the lowest state found from nine collinear starts. With the full k-points, and relaxed only where that promised a gain, the best other state, in which the share of Cu–Cu pairs that are opposed is none at 6.89 Å, all at 8.00 Å and all at 9.44 Å, lies within 0.1 meV per Cu of it."]}}